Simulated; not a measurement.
{"formula": "Nb6VW", "space_group": "Amm2", "property": "electric field gradients and quadrupole couplings", "method": {"name": "r²SCAN", "program": "dft", "known_error": "In our tests on 74 crystals, none a known magnet or with a U, 83 quadrupole couplings lay typically 10% from the measured ones, but small ones can be far off, and in four salts with nearly degenerate d orbitals Fe's Mössbauer splittings were mostly 1.6 to 3 times too large."}, "notes": ["The gradients are for atoms at rest. Vzz is the tensor's principal value of largest size. A coupling is the size of eQVzz/h, for the isotope's tabulated quadrupole moment Q (Stone, IAEA, INDC(NDS)-0833, 2021). A site's number counts its element's sites in the structure's order.", "Spin–orbit coupling is left out, which can move the gradients at and beside W. In our tests it moved some heavy elements' by next to nothing, and Bi's in Bi₂Se₃ by over half.", "We haven't compared a gradient at W with measurement, so the known error doesn't cover it.", "The remaining notes are on the crystal's structure and ground state.", "r²SCAN can give a metal moments that are too large, or that the real one lacks, and can choose the wrong order."], "caution": "Some of these results are doubtful; see the notes after them.", "structure": {"cell": {"a": 4.578, "b": 6.512, "c": 9.278}, "sites": [["Nb", "2a", 0, 0, 0], ["Nb", "2b", 0.5, 0, 0.2535], ["Nb", "4d", 0, 0.2461, 0.7508], ["Nb", "4e", 0.5, 0.2483, 0.5006], ["V", "2a", 0, 0, 0.5014], ["W", "2b", 0.5, 0, 0.7479]], "relaxed_in": "r²SCAN", "starting_structure": "a calculated one from the Alexandria database"}, "values": {"sites": {"Nb1": {"Vzz_1e21_V_per_m2": -0.97, "asymmetry": 0.65, "Vzz_axis": "at 30° to its shortest bond (to Nb)", "isotope": "93Nb", "quadrupole_coupling_size_MHz": 7.47, "highest_NQR_line_MHz": 1.2}, "Nb2": {"Vzz_1e21_V_per_m2": 1.78, "asymmetry": 0.26, "Vzz_axis": "along a", "isotope": "93Nb", "quadrupole_coupling_size_MHz": 13.8, "highest_NQR_line_MHz": 2.28}, "Nb3": {"Vzz_1e21_V_per_m2": 2.56, "asymmetry": 0.98, "isotope": "93Nb", "quadrupole_coupling_size_MHz": 19.8, "highest_NQR_line_MHz": 3.02}, "Nb4": {"Vzz_1e21_V_per_m2": -4.63, "asymmetry": 0.21, "Vzz_axis": "towards a neighbouring W", "isotope": "93Nb", "quadrupole_coupling_size_MHz": 35.8, "highest_NQR_line_MHz": 5.95}, "V": {"Vzz_1e21_V_per_m2": 0.22, "asymmetry": 0.54, "isotope": "51V", "quadrupole_coupling_size_MHz": 0.274, "highest_NQR_line_MHz": 0.057}, "W": {"Vzz_1e21_V_per_m2": -2.97, "asymmetry": 0.03}}}, "ground_state": {"method": "r²SCAN", "program": "dft", "energy_above_hull_meV_per_atom": 38, "magnetic_order": "antiferromagnetic"}, "notes_on_the_results": {"notes": ["At Nb1, a coarser mesh of k-points changes the gradient by 12%.", "At Nb2, a coarser mesh of k-points changes the gradient by 12%.", "By Löwdin's projections, Nb2's d orbitals hold 4.41 electrons, and dxy + dx²−y² − (dxz + dyz)/2 − dz² is −0.02, with z along the axis of Vzz; Nb3's d orbitals hold 4.38 electrons, and dxy + dx²−y² − (dxz + dyz)/2 − dz² is +0.03, with z along the axis of Vzz; Nb4's d orbitals hold 4.38 electrons, and dxy + dx²−y² − (dxz + dyz)/2 − dz² is +0.02, with z along the axis of Vzz. These counts move charge from anions to cations, so they compare only between sites with like neighbours, and to about 0.03 electron. A positive imbalance makes Vzz more positive, but uneven p orbitals, which aren't counted, often outweigh it.", "At V and W, a coarser mesh of k-points may change the gradient by up to a quarter, or by 0.04 × 10²¹ V/m² where it is small.", "The gradients are those of the magnetic state, whose order, uneven filling of the orbitals or slight distortion can give a site a gradient or an asymmetry that the structure's symmetry forbids. Where it makes a site's atoms differ, the largest is given. Vzz runs from ±2.19 to 2.56 at Nb3. An NQR line leaves out the hyperfine field of that order, which would split it.", "Where the asymmetry is near 1, Vzz's sign and axis say little."]}, "run_times": {"this_property": ["r²SCAN single point with electric field gradients, 2 runs (16 atoms, spin-polarised): 3.6 min (336 k-points) and 5.5 min (704 k-points) on 16 vCPUs (AMD EPYC).", "r²SCAN single point (16 atoms, 336 k-points, spin-polarised): 4.3 min on 16 vCPUs (AMD EPYC).", "Together these used 3.6 vCPU-hours."]}}